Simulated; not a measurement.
{"material": "P4₂/mnm MoO₂(100) on Pm-3m RuAl(110)", "family": "joints between two conductors", "design": {"substrate": "RuAl", "film": "MoO2 P4_2/mnm", "fit": 1}, "method": "One abrupt interface between two stoichiometric slabs in vacuum, at 0 K, with the film strained to the substrate. Indices are on the axes of each space group's standard setting. Each crystal was relaxed beforehand in r²SCAN+rVV10 in VASP. The learned potential PET-MAD ranked its faces and endings, and with D3 chose the arrangement, and but for magnetic metals and some other magnets set the film's thinning and inner displacements and each slab's far face, which DFT holds as they are. r²SCAN+rVV10 in our DFT code (PAW, 480 eV, dipole correction) relaxed up to 6 Å on each side of the interface, and the same atoms of each slab alone, for up to three pairs of endings. The values are those of the pair with the highest work of separation less the cost of its two cuts, which is the potential's less what the bare slabs gain in DFT.", "check_against_measurements": {"summary": "The works were compared with published values for 30 pairs. The 6 pairs of solid elements, whose values rest on estimated surface energies, were 0.27 J/m² off (root mean square), but the 24 of a metal on a carbide, nitride or boride, mostly measured as liquid drops and then raised by 28% (the median by which the solid metals' calculated surface energies exceed their liquids' measured surface tensions), were 1.3 J/m² too high on average, and their differences hardly beat predicting none (1.15 against 1.26 J/m²). The work functions of 41 faces, nearly all of elements, were 0.31 eV off, and 0.11 eV too low on average. Works between other compounds, and the distance, are unchecked. About a fifth of the library was added after this comparison: most of its magnets, ordered alloys and semimetals, every crystal of over 24 atoms, and those with Pr, Nd or a noble gas.", "properties": {"work of separation": {"bar": "missed, with an error in a change of 1.18 J/m², against a bar of 0.45 and 1.44 for predicting no change", "least_change_taken_as_resolved": "1.45 J/m²"}, "contact potential": {"bar": "missed, with an error in a change of 0.41 eV, against a bar of 0.30 and 0.82 for predicting no change", "least_change_taken_as_resolved": "0.45 eV"}}}, "warnings": ["MoO₂ is taken to have no magnetic order, and so has no spin here, whether or not r²SCAN would give it a moment.", "Nothing tests how far the two crystals would react in time, or whether this interface could be grown. Other faces, endings or oxygen contents can give very different values."], "substrate": {"formula": "RuAl", "space_group": "Pm-3m", "lattice_lengths_A": [2.979, 2.979, 2.979], "face": "(110)", "cells_in_the_ending": 1, "outer_planes_before_relaxing": "RuAl, RuAl at 2.1 Å", "on_the_relaxed_bare_face": "each element's outermost atom lies at a depth of 0.0 Å for Ru and 0.0 Å for Al", "bare_work_function_eV": 4.82}, "film": {"formula": "MoO2", "space_group": "P4_2/mnm", "lattice_lengths_A": [4.912, 4.912, 2.706], "face": "(100)", "cells_in_the_ending": 1, "outer_planes_before_relaxing": "O, Mo at 1.1 Å, O at 2.1 Å, O at 2.5 Å", "on_the_relaxed_bare_face": "each element's outermost atom lies at a depth of 0.0 Å for O and 1.3 Å for Mo", "note": "The lattice lengths are the unstrained crystal's, and the bare levels the strained film's.", "bare_work_function_eV": 6.35}, "fit": "6 cells of MoO₂(100) on 6 of RuAl(110), with [001] along [1-11], in 75.3 Å² and 162 atoms; the film is strained by −1.0% and −4.7% in the plane and +2.3% along its normal", "values": {"work_of_separation_J_per_m2": 2.31, "shortest_distance_across_A": 1.88, "contact_potential_eV": 1.54}, "standard_errors": {}, "definitions": {"work_of_separation_J_per_m2": "The energy to part the interface into two relaxed slabs, with the film still strained.", "shortest_distance_across_A": "The shortest distance between an atom of the substrate and one of the film.", "contact_potential_eV": "The film's work function less the substrate's, on the bare faces that join."}, "search": ["the learned potential PET-MAD, with D3's dispersion, relaxed 32 placings, and has a work of separation of 2.02 J/m² for this one", "RuAl ends, before relaxing and in one cell of its face, in RuAl, RuAl at 2.1 Å", "MoO₂ ends, before relaxing and in one cell of its face, in O, Mo at 1.1 Å, O at 2.1 Å, O at 2.5 Å"], "other_endings": [], "bonding": "shortest distance across 1.88 Å (O–Al, the film's atom first); contacts within 1.17 times their covalent radii and 0.7 Å of both atoms' shortest: O–Al 8.0 per nm² at 1.88–2.02 Å, O–Ru 10.6 per nm² at 2.03–2.29 Å, Mo–Ru 6.6 per nm² at 2.58–2.76 Å, Mo–Al 1.3 per nm² at 2.72 Å", "structure": {"cell_A": [[2.979, 4.212, 0.0], [-11.915, 8.425, 0.0], [0.0, 0.0, 38.4]], "symbols": "Ru Al Ru Al Ru Al Ru Al Ru Al Ru Al Ru Al Ru Al Ru Al Ru Al Ru Al Ru Al Ru Al Ru Al Ru Al Ru Al Ru Al Ru Al Ru Al Ru Al Ru Al Ru Al Ru Al Ru Al Ru Al Ru Al Ru Al Ru Al Ru Al Ru Al Ru Al Ru Al Ru Al Ru Al Ru Al Ru Al O Mo O O Mo O O Mo O O Mo O O Mo O O Mo O O Mo O O Mo O O Mo O O Mo O O Mo O O Mo O O Mo O O Mo O O Mo O O Mo O O Mo O O Mo O O Mo O O Mo O O Mo O O Mo O O Mo O O Mo O O Mo O O Mo O O Mo O O Mo O O Mo O O Mo O", "substrate_atoms": 72, "positions_from_the_learned_potential_A": [[-8.93, 10.53, 7.1], [-7.44, 8.42, 7.13], [-8.93, 8.42, 9.2], [-7.44, 10.53, 9.17], [-8.93, 10.53, 11.27], [-7.45, 8.42, 11.29], [-8.95, 8.41, 13.37], [-7.47, 10.51, 13.38], [-9.03, 10.48, 15.48], [-7.5, 8.38, 15.45], [-9.12, 8.09, 17.6], [-7.65, 10.3, 17.42], [-5.95, 6.32, 7.1], [-4.46, 4.21, 7.13], [-2.98, 8.42, 9.2], [-4.47, 6.31, 9.17], [-5.96, 6.32, 11.27], [-4.47, 4.21, 11.29], [-5.94, 4.24, 13.38], [-4.44, 6.34, 13.39], [-5.94, 6.36, 15.5], [-4.37, 4.3, 15.45], [-5.73, 4.35, 17.62], [-4.32, 6.47, 17.41], [-5.95, 10.53, 7.1], [-4.46, 8.42, 7.13], [-5.96, 8.42, 9.2], [-7.44, 6.31, 9.17], [-5.96, 10.53, 11.27], [-4.47, 8.42, 11.29], [-5.96, 8.42, 13.37], [-7.45, 6.32, 13.38], [-5.99, 10.48, 15.46], [-4.45, 8.46, 15.48], [-6.07, 8.47, 17.59], [-7.45, 6.29, 17.6], [-2.98, 6.32, 7.1], [-1.49, 4.21, 7.13], [-2.98, 4.21, 9.2], [-1.49, 6.31, 9.17], [-2.98, 6.32, 11.27], [-1.49, 4.21, 11.29], [-2.96, 4.23, 13.37], [-1.47, 6.34, 13.37], [-2.89, 6.4, 15.49], [-1.48, 4.23, 15.45], [-2.88, 4.3, 17.64], [-1.42, 6.42, 17.6], [0.0, 2.1, 7.1], [-10.42, 8.42, 7.13], [-8.93, 12.63, 9.2], [-10.42, 10.53, 9.17], [0.0, 2.1, 11.27], [-10.42, 8.42, 11.29], [-8.95, 12.61, 13.36], [1.46, 2.09, 13.35], [0.04, 2.09, 15.5], [-10.51, 8.36, 15.43], [2.9, 4.18, 17.63], [-10.43, 10.42, 17.77], [0.0, 6.32, 7.1], [1.49, 4.21, 7.13], [0.0, 4.21, 9.2], [-1.49, 2.1, 9.17], [0.0, 6.32, 11.27], [1.49, 4.21, 11.29], [0.0, 4.22, 13.38], [-1.47, 2.11, 13.39], [-2.97, 2.13, 15.51], [1.5, 4.23, 15.42], [0.07, 4.1, 17.58], [-1.45, 2.06, 17.45], [-3.7, 6.85, 31.3], [-4.6, 5.9, 29.92], [-0.86, 4.84, 29.04], [-3.52, 5.14, 28.63], [-1.9, 5.57, 27.44], [-1.75, 3.88, 26.4], [-2.99, 6.34, 26.09], [-4.61, 5.91, 24.96], [-0.81, 4.81, 23.9], [-3.52, 5.1, 23.48], [-1.84, 5.59, 22.47], [-1.76, 3.87, 21.45], [-3.05, 6.17, 20.86], [-4.78, 5.57, 19.9], [-1.14, 5.09, 18.94], [0.27, 4.04, 31.3], [-0.63, 3.1, 29.92], [-8.8, 10.45, 29.04], [0.45, 2.33, 28.63], [-9.84, 11.19, 27.44], [-9.69, 9.5, 26.4], [0.98, 3.53, 26.09], [-0.64, 3.1, 24.96], [-8.75, 10.42, 23.92], [0.43, 2.37, 23.53], [-9.83, 11.11, 22.48], [-9.54, 9.49, 21.39], [1.06, 3.46, 20.95], [-0.66, 3.22, 20.02], [-8.91, 10.81, 18.92], [-7.68, 9.66, 31.3], [-8.57, 8.71, 29.92], [-4.83, 7.64, 29.04], [-7.49, 7.95, 28.63], [-5.87, 8.38, 27.44], [-5.72, 6.69, 26.4], [-6.96, 9.15, 26.09], [-8.58, 8.72, 24.96], [-4.8, 7.6, 23.91], [-7.54, 7.99, 23.53], [-5.89, 8.27, 22.48], [-5.64, 6.59, 21.4], [-6.79, 9.24, 20.95], [-8.41, 8.95, 19.89], [-4.94, 7.38, 19.0], [-5.19, 4.74, 31.3], [-3.11, 8.01, 29.92], [-2.35, 2.73, 29.04], [-2.03, 7.24, 28.63], [-3.39, 3.47, 27.44], [-0.26, 5.99, 26.4], [-4.48, 4.24, 26.09], [-3.12, 8.02, 24.96], [-2.31, 2.68, 23.91], [-2.09, 7.24, 23.54], [-3.42, 3.31, 22.48], [-0.19, 5.88, 21.4], [-4.51, 4.0, 20.99], [-3.28, 7.94, 20.07], [-2.36, 2.73, 19.02], [-1.22, 1.93, 31.3], [0.86, 5.2, 29.92], [-10.29, 8.35, 29.04], [1.94, 4.44, 28.63], [-11.33, 9.08, 27.44], [-8.2, 11.61, 26.4], [-0.51, 1.43, 26.09], [0.85, 5.21, 24.96], [-10.23, 8.33, 23.88], [1.97, 4.46, 23.46], [-11.23, 9.17, 22.44], [-8.17, 11.65, 21.43], [-0.48, 1.45, 20.88], [0.81, 5.1, 19.9], [-10.4, 8.77, 19.02], [-9.16, 7.55, 31.3], [-7.08, 10.82, 29.92], [-6.32, 5.54, 29.04], [-6.0, 10.05, 28.63], [-7.36, 6.27, 27.44], [-4.23, 8.8, 26.4], [-8.45, 7.04, 26.09], [-7.09, 10.83, 24.96], [-6.27, 5.53, 23.9], [-5.99, 10.05, 23.47], [-7.29, 6.35, 22.45], [-4.23, 8.79, 21.5], [-8.32, 7.16, 20.84], [-7.07, 10.97, 19.98], [-6.65, 5.51, 19.1]], "relaxed_positions_A": [[-8.93, 10.53, 7.1], [-7.44, 8.42, 7.13], [-8.93, 8.42, 9.2], [-7.44, 10.53, 9.17], [-8.93, 10.53, 11.27], [-7.45, 8.42, 11.29], [-8.96, 8.42, 13.38], [-7.45, 10.51, 13.39], [-9.01, 10.5, 15.5], [-7.5, 8.38, 15.46], [-9.14, 8.04, 17.64], [-7.68, 10.22, 17.47], [-5.95, 6.32, 7.1], [-4.46, 4.21, 7.13], [-2.98, 8.42, 9.2], [-4.47, 6.31, 9.17], [-5.96, 6.32, 11.27], [-4.47, 4.21, 11.29], [-5.95, 4.24, 13.39], [-4.44, 6.33, 13.4], [-5.95, 6.35, 15.51], [-4.37, 4.3, 15.45], [-5.73, 4.34, 17.63], [-4.31, 6.48, 17.45], [-5.95, 10.53, 7.1], [-4.46, 8.42, 7.13], [-5.96, 8.42, 9.2], [-7.44, 6.31, 9.17], [-5.96, 10.53, 11.27], [-4.47, 8.42, 11.29], [-5.95, 8.41, 13.37], [-7.47, 6.32, 13.39], [-5.99, 10.48, 15.5], [-4.45, 8.46, 15.47], [-6.0, 8.44, 17.56], [-7.42, 6.31, 17.61], [-2.98, 6.32, 7.1], [-1.49, 4.21, 7.13], [-2.98, 4.21, 9.2], [-1.49, 6.31, 9.17], [-2.98, 6.32, 11.27], [-1.49, 4.21, 11.29], [-2.95, 4.23, 13.38], [-1.48, 6.35, 13.38], [-2.89, 6.4, 15.51], [-1.49, 4.24, 15.48], [-2.89, 4.3, 17.72], [-1.43, 6.42, 17.61], [0.0, 2.1, 7.1], [-10.42, 8.42, 7.13], [-8.93, 12.63, 9.2], [-10.42, 10.53, 9.17], [0.0, 2.1, 11.27], [-10.42, 8.42, 11.29], [-8.94, 12.62, 13.37], [1.46, 2.11, 13.37], [0.03, 2.11, 15.52], [-10.49, 8.38, 15.46], [2.94, 4.22, 17.72], [-10.42, 10.47, 17.66], [0.0, 6.32, 7.1], [1.49, 4.21, 7.13], [0.0, 4.21, 9.2], [-1.49, 2.1, 9.17], [0.0, 6.32, 11.27], [1.49, 4.21, 11.29], [-0.0, 4.23, 13.39], [-1.47, 2.11, 13.4], [-2.97, 2.14, 15.53], [1.51, 4.24, 15.44], [0.07, 4.12, 17.59], [-1.44, 2.06, 17.49], [-3.73, 6.84, 31.34], [-4.62, 5.9, 29.95], [-0.88, 4.83, 29.07], [-3.54, 5.13, 28.67], [-1.92, 5.57, 27.48], [-1.77, 3.88, 26.43], [-3.02, 6.34, 26.12], [-4.64, 5.9, 24.99], [-0.83, 4.8, 23.94], [-3.55, 5.09, 23.54], [-1.88, 5.58, 22.49], [-1.77, 3.85, 21.48], [-3.04, 6.17, 20.93], [-4.8, 5.55, 19.93], [-1.14, 5.09, 18.96], [0.24, 4.03, 31.34], [-0.65, 3.09, 29.95], [-8.83, 10.45, 29.07], [0.43, 2.32, 28.67], [-9.87, 11.18, 27.48], [-9.71, 9.49, 26.43], [0.96, 3.53, 26.12], [-0.66, 3.1, 24.99], [-8.78, 10.41, 23.97], [0.4, 2.37, 23.58], [-9.86, 11.11, 22.52], [-9.56, 9.47, 21.47], [1.06, 3.47, 21.0], [-0.64, 3.2, 20.04], [-8.96, 10.77, 18.94], [-7.7, 9.65, 31.34], [-8.6, 8.71, 29.95], [-4.86, 7.64, 29.07], [-7.51, 7.94, 28.67], [-5.89, 8.37, 27.48], [-5.74, 6.69, 26.43], [-6.99, 9.14, 26.12], [-8.61, 8.71, 24.99], [-4.82, 7.59, 23.95], [-7.55, 7.98, 23.58], [-5.91, 8.26, 22.51], [-5.63, 6.57, 21.46], [-6.81, 9.18, 20.98], [-8.45, 8.95, 19.95], [-4.94, 7.36, 19.06], [-5.22, 4.74, 31.34], [-3.14, 8.0, 29.95], [-2.37, 2.72, 29.07], [-2.05, 7.24, 28.67], [-3.41, 3.46, 27.48], [-0.28, 5.98, 26.43], [-4.51, 4.23, 26.12], [-3.15, 8.01, 24.99], [-2.33, 2.67, 23.96], [-2.11, 7.23, 23.59], [-3.46, 3.31, 22.5], [-0.19, 5.86, 21.47], [-4.52, 3.99, 21.04], [-3.3, 7.92, 20.12], [-2.36, 2.73, 19.07], [-1.25, 1.93, 31.34], [0.84, 5.2, 29.95], [-10.32, 8.34, 29.07], [1.92, 4.43, 28.67], [-11.35, 9.08, 27.48], [-8.22, 11.6, 26.43], [-0.53, 1.42, 26.12], [0.82, 5.2, 24.99], [-10.26, 8.32, 23.94], [1.94, 4.45, 23.53], [-11.27, 9.17, 22.47], [-8.19, 11.63, 21.49], [-0.47, 1.45, 20.95], [0.79, 5.11, 19.95], [-10.36, 8.62, 19.16], [-9.19, 7.54, 31.34], [-7.11, 10.81, 29.95], [-6.34, 5.53, 29.07], [-6.02, 10.05, 28.67], [-7.38, 6.27, 27.48], [-4.25, 8.79, 26.43], [-8.48, 7.04, 26.12], [-7.12, 10.82, 24.99], [-6.29, 5.52, 23.95], [-6.01, 10.05, 23.52], [-7.31, 6.36, 22.47], [-4.24, 8.8, 21.53], [-8.36, 7.14, 20.92], [-7.1, 10.92, 20.04], [-6.66, 5.48, 19.11]], "largest_force_eV_per_A": 0.046}, "run_times": ["structure search with the learned potential PET-MAD and D3 (162 atoms): 277 s on 16 vCPUs (AMD EPYC).", "r²SCAN+rVV10 relaxation of a slab in our DFT code, 3 runs (72 to 162 atoms): 67 to 1,305 s each on 16 vCPUs (Intel Xeon).", "r²SCAN+rVV10 single point of a slab in our DFT code, 3 runs (72 to 162 atoms): 110 to 235 s each on 16 vCPUs (Intel Xeon)."]}